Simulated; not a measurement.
{"formula": "LaZn2PN4", "space_group": "I-42m", "property": "piezoelectric response", "method": {"name": "r²SCAN, from the Berry phases and stresses of strained cells, the Born charges and the vibrations at Γ, at 0 K", "program": "dft", "known_error": "In our tests of r²SCAN on three crystals like wurtzite, d₃₃ was 2 to 20% from the measured one, and a soft crystal's coefficients, or those whose electrons' and atoms' parts largely cancel, can be much further off."}, "notes": ["The coefficients are the independent ones of one domain, in Voigt's notation, with x along a and y in the plane of a and b. e is for a held strain, and d for a free crystal. Both change sign in the inverted crystal.", "The remaining notes are on the crystal's structure and ground state.", "The gap in r²SCAN is typically 20 to 30% too narrow, by our tests."], "structure": {"cell": {"a": 5.23, "c": 6.98}, "sites": [["La", "2a", 0, 0, 0], ["Zn", "4d", 0, 0.5, 0.25], ["P", "2b", 0, 0, 0.5], ["N", "8i", 0.1849, 0.1849, 0.3655]], "relaxed_in": "r²SCAN", "starting_structure": "a calculated one from the Alexandria database"}, "values": {"largest_longitudinal_e_C_per_m2": 0.45, "largest_longitudinal_d_pC_per_N": 2.3, "largest_shear_d_pC_per_N": 7.1, "size_of_hydrostatic_d_pC_per_N": 0.0, "largest_longitudinal_g_mV_m_per_N": 15.2, "largest_thickness_coupling_k2_percent": 0.5, "largest_shear_thickness_coupling_k2_percent": 1.4, "largest_clamped_film_e31f_C_per_m2": 0.67, "largest_harvesting_figure_GPa": 2.8, "e_C_per_m2": {"e14": -0.25, "e36": -0.67}, "d_pC_per_N": {"d14": -2.4, "d36": -7.1}, "elastic_constants_GPa": {"C11": 316, "C12": 122, "C13": 134, "C33": 164, "C44": 104, "C66": 94.1}}, "ground_state": {"method": "r²SCAN", "program": "dft", "energy_above_hull_meV_per_atom": 0, "magnetic_order": "none"}, "notes_on_the_results": {"notes": ["The longitudinal e is largest in size along (x, y, z) = (0.58, 0.58, 0.58), at −0.45 C/m². Of that, +0.86 comes from the electrons with the atoms held, and −1.31 from the atoms' shifts.", "A plate's most nearly longitudinal thickness vibration has a coupling k² of up to 0.5%, with the plate's normal along (x, y, z) = (0.55, 0.55, 0.63). Along it, the static permittivity with the cell held is 16.9, and the stiffness against stretching is 304 GPa. A shear thickness vibration's k² is up to 1.4%, with the normal along (x, y, z) = (0.73, 0.00, 0.69). Its motion is along (x, y, z) = (0.00, 1.00, 0.00), with an e of 0.46 C/m² in size and a stiffness at zero field of 98.9 GPa. The static permittivity along that normal is 17.0.", "In a film that its substrate holds in the plane, the transverse coefficient e₃₁,f, which is the charge on its faces for a stretch in the plane, is up to 0.67 C/m² in size, with the film's normal along c. With that normal, e₃₁,f is −0.67 C/m² for a stretch along (x, y, z) = (0.71, 0.71, 0.00), against +0.67 for one across that. Of the −0.67, +0.75 comes from the electrons with the atoms held, and −1.42 from the atoms' shifts. The harvesting figure e₃₁,f²/ε is up to 2.8 GPa, with the normal along c, where the film's relative permittivity is 18.0.", "In size, the largest longitudinal d is 2.3 pC/N, along (x, y, z) = (0.58, 0.58, 0.58). The largest voltage coefficient g of a plate with electrodes on its faces, which is d over the free crystal's permittivity, both along its normal, is 15.2 mV m/N, along (x, y, z) = (0.59, 0.59, 0.56). The largest shear coefficient of any cut is 7.1 pC/N in size, with the field along c, and the shear in the plane normal to the field. The crystal isn't polar, so an equal pressure on all sides gives no polarisation."]}, "run_times": {"this_property": ["r²SCAN DFPT Γ-point phonons, permittivity and Born charges with their ground state (8 atoms, 144 k-points, further k-points of its own for the field's response): 13 s on 16 vCPUs (AMD EPYC).", "r²SCAN single point with Berry-phase polarisation, 5 runs (8 atoms, 5×5×5 k-mesh): 6 to 9 s each on 4 vCPUs (AMD EPYC), summing to 38 s.", "Together these used 6.0 vCPU-minutes."]}}